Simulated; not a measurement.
{"property": "formation energy and charge levels of a defect in a 2D semiconductor or insulator", "host": "monolayer MoSe₂ (2H)", "formula": "MoSe2", "defect": "an interstitial of Cu inside the layer", "symbol": "Cu_i", "series": ["Interstitials in monolayer MoSe₂, with what is put in changing", "Monolayers with Cu as an interstitial, with the host changing"], "method": "Plane-wave PAW DFT in our DFT code, on a free-standing monolayer that repeats only in its plane, with no symmetry and no vibrations. r²SCAN+rVV10 made 113 rough relaxations in a cell of 48 sites at one k-point, from different sites, remade bonds, random moves and net spins, and from the lowest neutral shapes among 120 relaxations in the learned potential PET-MAD and in another. r²SCAN+rVV10 relaxed the lowest few at each charge in the main cell of 108 sites at Γ, and HSE06, which has no dispersion here, relaxed the lowest few of those, and each charge's shape at the next. r²SCAN+rVV10 also tried HSE06's lowest. rev-vdW-DF2 relaxed only r²SCAN+rVV10's lowest, or failing that HSE06's. Each of these three functionals has its own lattice, which is held. Forces were brought under 0.025 eV/Å. The charges from −2 to +2 were tried. The screened hybrid is a single point on HSE06's structure. It is r²SCAN with a share of exact exchange that follows the sheet's calculated screening, from 6% at short range to 100% at long range. Spin–orbit coupling is only in the values that name it, which are single points with any moment along the normal. Each listed charge's lowest state in the main cell was tested by our DFT code's search for lower electronic states. A charged cell is corrected to a lone defect by our own form of the dielectric-slab correction (after Komsa and others, Phys. Rev. X 4, 031044), with r²SCAN+rVV10's static polarisabilities and the far atoms' potentials.", "lab_check_and_known_error": "This kind missed its lab check for levels, sites and ionisation energies, and passed it for the type of doping. The levels were measured by tunnelling in Mo and W dichalcogenides on substrates, while these sheets are free, and are themselves uncertain by 0.1 to 0.35 eV. With spin–orbit shifts added, HSE06's one-electron levels missed 21 measured depths by 0.30 eV on average (14% of the gap, against a mark of 10%), mostly by being shallower, and ordered 87% of clearly different pairs rightly. Its charge transition levels missed 12 by 0.29 eV (15%), the screened hybrid's by 0.27 (14%), and both ordered only 55% rightly. HSE06 had the measured type of doping in 24 of 26 cases, and the site, shape or spin in 10 of 14, some of them measured on thicker crystals, and two hosts' ionisation energies missed by 3% on average. Before doubtful measurements were set aside those were 25 of 29, 10 of 15 and, for three hosts, 6%. No formation energy was checked against a measurement. In r²SCAN+rVV10, and mostly in Mo and W dichalcogenides, a cell about twice as large moved formation energies and levels by 0.02 eV on average (under 1% of the mean energy or gap), though a shallow carrier's can move by 0.2. In that functional VASP repeated 49 formation energies to 0.02 eV on average (0.7% of their mean size), and 99 levels to under 0.01 eV (0.3% of the gap). In 59 cases from across this kind, a search with three times the starts found an HSE06 state that was over 0.1 eV lower (4% of a typical gap) at 10 of 195 charges, by up to 0.85 eV, though at none in a Mo or W dichalcogenide.", "definitions": "A defect counts as named while its guests stay near their sites and no other atom leaves its own by most of a bond. Other defects of the same atoms, such as swaps, weren't searched in full. Charge transition levels are thermodynamic, between the lowest shapes and spins found at each charge, and include the weakly screened energy of charging a sheet in vacuum. Of the band gaps, only the screened hybrid's and G₀W₀'s have that energy too, so a level just beyond another method's edge (a negative depth) can be inside a free sheet's gap. The screened hybrid's depths can be a few tenths of an eV too large, as its gap is mostly wider than G₀W₀'s and lacks spin–orbit coupling. A substrate or a dielectric would narrow the gap, and make donors and acceptors shallower. A carrier spreads over the cell if its mean weight on the outer half of the atoms is over 60% of that on all. A charge that is only such a carrier isn't counted, and a method that doesn't hold a charge has no value for its levels. A defect that is positive at mid-gap acts as a donor, and one that is negative as an acceptor, while a neutral one may still be a deep trap. There two charges are given where a level lies within 0.1 eV, and a neutral defect's spread carrier counts as given up. The screening length is 2π times the in-plane polarisability. One-electron levels are Kohn–Sham eigenvalues above that method's valence band, aligned by the far atoms with no charge correction. They're among the ten bands on either side of the last filled one, less those that spread over the cell. Without spin or spin–orbit coupling each holds two electrons. HSE06's solid reservoirs have r²SCAN+rVV10's cells, which are scaled to its own minimum unless they hold layers, chains or molecules. In a limit that is rich in one of the host's elements, the monolayer sets the other's, and no further compound is considered. A method in which the monolayer is unstable against its elements has no such limits. Heights count from the bent sheet, and nearest atoms are in Å from the defect's middle, with z along the normal. Moments are Hirshfeld's. A small v is a vacancy.", "notes": ["In HSE06 and r²SCAN+rVV10 neutral Cu_i is metastable, since the same atoms are lower as another defect, which is described at the end. No barrier between them was calculated, and no other neutral value is of that form.", "Cu_i(+1) has another spin within 0.05 eV in HSE06, so its spin is undecided.", "Cu_i(-1) is counted, in r²SCAN+rVV10 and the runs that start from it, with a net spin of 2 μB and another shape. There: One Cu lies 1.27 Å from the sheet's middle plane, in a hollow, with 3 Se at 2.22 Å and 3 Mo at 2.48 Å. The sheet bends by 0.2 Å across the cell.", "In HSE06 the level to the charge +2 lies well inside the valence band, and isn't listed.", "At the charge -2 the atoms ended in HSE06 as another defect than when neutral, or didn't settle, so the levels and the stable charges leave it out."], "host_values": {"lattice_constants_Å": {"HSE06": [3.281], "r²SCAN+rVV10": [3.304]}, "bonds_in_HSE06_Å": {"Mo–Se": [2.51]}, "band_gap_eV": {"HSE06": 1.98, "screened hybrid": 2.44, "r²SCAN+rVV10": 1.57, "r²SCAN+rVV10 with spin–orbit coupling": 1.46, "G₀W₀ from r²SCAN, on HSE06's structure": 2.18}, "valence_band_from_the_vacuum_eV": {"HSE06": -5.72, "screened hybrid": -5.99, "r²SCAN+rVV10": -5.58, "r²SCAN+rVV10 with spin–orbit coupling": -5.48}, "static_screening_length_in_r²SCAN+rVV10_Å": 49.5, "carriers_trapped_by_the_perfect_sheet": {"about": "In the same cells and methods, the sheet with no defect was searched for a pair of holes or of electrons that traps itself, from joined atoms and broken bonds, and in HSE06 for a single carrier, from a few distortions. A positive depth means that they are lower trapped than in the band, and a negative one that the state is metastable. No barrier to trapping was calculated, and none of this was checked against a measurement.", "states": [{"carriers": "an electron", "structure_in_HSE06": "No bond is made or broken. The largest moment is 0.53 μB, on Mo.", "transition": "(0/-1)", "below_the_conduction_band_eV": {"HSE06": -0.29, "screened hybrid": -0.07}}]}, "formation_energy_eV_per_formula_unit": {"HSE06": -2.31, "r²SCAN+rVV10": -2.05}}, "formation_energy_when_neutral_eV": {"caution": "Some of these results are doubtful; see the notes after them.", "from fcc Cu": {"HSE06": 4.95, "r²SCAN+rVV10": 4.84}, "notes_on_the_results": {"caution": ["At the charge 0 the same atoms were 2.7 eV lower as another defect, in HSE06, which isn't counted."]}}, "energy_released_as_the_free_neutral_atom_joins_the_sheet_eV": {"HSE06": -1.87, "r²SCAN+rVV10": -0.7}, "states": [{"charge": 1, "method": "HSE06", "net_spin_μB": 2, "structure": "One Mo lies 0.19 Å from the sheet's middle plane, in a hollow, with 1 Cu at 2.43 Å, 7 Se at 2.50 (×2), 2.58 (×2), 2.68, 2.71 and 3.20 Å and 2 Mo at 2.51 Å. One Cu lies 1.03 Å along the normal and 0.58 Å sideways from a site of Mo, with 4 Se at 2.21, 2.43 and 2.47 (×2) Å and 3 Mo at 2.43 and 3.01 (×2) Å. From it, that site's other neighbours are 2 Se at 3.82 Å. The sheet bends by 0.2 Å across the cell.", "largest_moments_μB": ["Mo 0.48", "Mo 0.48", "Mo 0.40", "Mo 0.40", "Cu 0.09", "Mo 0.07", "Mo 0.07"], "Bader_charges_e": ["Mo +0.99", "Cu +0.26"], "charge_correction_eV": 0.72, "nearest_atoms": ["Mo -1.00 0.58 -0.18", "Cu 0.75 -0.44 1.15", "Se 1.66 -0.96 -1.05", "Se 2.39 -1.38 2.29", "Se -1.55 -1.18 1.62", "Se 0.25 1.93 1.62", "Se 0.32 2.00 -1.75", "Se -1.58 -1.28 -1.75", "Mo -1.32 3.07 -0.11", "Mo -3.32 -0.39 -0.11", "Se -2.92 1.68 -1.71", "Se -2.88 1.67 1.43", "Mo 1.97 -3.06 0.31", "Mo 3.63 -0.18 0.31", "Mo 1.95 2.85 0.03", "Mo -1.49 -3.12 0.03", "Se 0.18 -3.99 1.78", "Se 3.54 1.84 1.78"], "next_states_found": [{"higher_by_eV": {"HSE06": 0.01}, "net_spin_μB": 0, "structure": "One Mo lies 0.19 Å from the sheet's middle plane, in a hollow, with 1 Cu at 2.43 Å, 7 Se at 2.50 (×2), 2.58 (×2), 2.68, 2.70 and 3.20 Å and 2 Mo at 2.51 Å. One Cu lies 1.03 Å along the normal and 0.58 Å sideways from a site of Mo, with 4 Se at 2.21, 2.43 and 2.47 (×2) Å and 3 Mo at 2.43 and 3.01 (×2) Å. From it, that site's other neighbours are 2 Se at 3.82 Å. The sheet bends by 0.2 Å across the cell. Its moments are opposed (a broken-symmetry state), so this isn't a true gap between multiplets."}, {"higher_by_eV": {"HSE06": 0.27}, "net_spin_μB": 0, "structure": "One Mo lies 0.14 Å from the sheet's middle plane, in a hollow, with 1 Cu at 2.46 Å, 6 Se at 2.49, 2.51 (×2), 2.59 and 2.67 (×2) Å and 3 Mo at 2.50 (×2) and 3.65 Å. One Cu lies 0.73 Å along the normal and 0.83 Å sideways from a site of Mo, with 4 Se at 2.23, 2.32, 2.36 and 2.99 Å and 4 Mo at 2.46, 2.68, 3.04 and 3.14 Å. From it, that site's other neighbours are 2 Se at 3.38 and 3.91 Å. The sheet bends by 0.2 Å across the cell."}]}, {"charge": 0, "method": "HSE06", "net_spin_μB": 1, "structure": "One Mo lies 0.12 Å from the sheet's middle plane, in a hollow, with 1 Cu at 2.48 Å, 6 Se at 2.50 (×2), 2.51, 2.60 and 2.68 (×2) Å and 3 Mo at 2.51 (×2) and 3.69 Å. One Cu lies 0.66 Å along the normal and 1.04 Å sideways from a site of Mo, with 3 Se at 2.29 (×2) and 2.36 Å and 4 Mo at 2.48, 2.56, 2.85 and 3.32 Å. From it, that site's other neighbours are 3 Se at 3.19, 3.22 and 4.02 Å. The sheet bends by 0.2 Å across the cell.", "largest_moments_μB": ["Mo 0.60", "Mo 0.28", "Mo -0.24", "Mo 0.22", "Se 0.07", "Mo 0.07", "Mo -0.05"], "Bader_charges_e": ["Mo +1.01", "Cu +0.18"], "nearest_atoms": ["Mo -1.19 0.37 -0.10", "Cu 1.09 -0.03 0.76", "Se 1.65 -1.20 -1.21", "Se 2.14 -1.53 2.12", "Se 0.04 1.77 1.71", "Se -1.73 -1.44 -1.73", "Se -1.71 -1.36 1.62", "Se 0.15 1.78 -1.68", "Mo -3.50 -0.61 -0.07", "Mo -1.49 2.87 -0.07", "Mo 3.57 -0.37 0.23", "Se -3.07 1.48 -1.66", "Se -3.07 1.46 1.47", "Mo 1.82 2.63 0.08", "Se 3.45 1.63 1.77", "Mo 1.83 -3.22 0.22", "Mo -1.65 -3.29 0.02", "Se 3.42 1.51 -1.49"], "next_states_found": [{"higher_by_eV": {"HSE06": 0.02}, "net_spin_μB": 1, "structure": "One Mo lies 0.19 Å from the sheet's middle plane, in a hollow, with 1 Cu at 2.43 Å, 7 Se at 2.50 (×2), 2.57, 2.59, 2.70, 2.72 and 3.13 Å and 2 Mo at 2.52 Å. One Cu lies 1.07 Å along the normal and 0.59 Å sideways from a site of Mo, with 4 Se at 2.20, 2.42 (×2) and 2.51 Å and 3 Mo at 2.43, 3.01 and 3.04 Å. From it, that site's other neighbours are 2 Se at 3.79 and 3.88 Å. The sheet bends by 0.2 Å across the cell. Its moments are opposed (a broken-symmetry state), so this isn't a true gap between multiplets."}, {"higher_by_eV": {"HSE06": 0.06}, "net_spin_μB": 1, "structure": "One Mo lies 0.40 Å along the normal and 1.11 Å sideways from a site of Mo, with 1 Cu at 2.42 Å, 7 Se at 2.47 (×2), 2.68 (×2), 2.74, 2.78 and 3.21 Å and 4 Mo at 2.65 (×2) and 3.62 (×2) Å. From it, that site's other neighbours are 1 Se at 4.51 Å. One Cu lies 1.33 Å along the normal and 0.51 Å sideways from a site of Mo, with 4 Se at 2.18, 2.38 (×2) and 2.70 Å and 3 Mo at 2.42 and 3.12 (×2) Å. The sheet bends by 0.2 Å across the cell. Its moments are opposed (a broken-symmetry state), so this isn't a true gap between multiplets."}]}, {"charge": -1, "method": "HSE06", "net_spin_μB": 0, "structure": "One Mo lies 0.16 Å along the normal and 1.30 Å sideways from a site of Mo, with 7 Se at 2.49 (×3), 2.71, 2.74, 2.82 and 2.93 Å, 3 Mo at 2.56 (×2) and 3.68 Å and 1 Cu at 2.58 Å. From it, that site's other neighbours are 1 Se at 4.26 Å. One Cu lies 0.97 Å along the normal and 1.30 Å sideways from a site of Mo, with 4 Se at 2.22, 2.28, 2.54 and 2.66 Å and 3 Mo at 2.51, 2.58 and 2.70 Å. The sheet bends by 0.2 Å across the cell.", "Bader_charges_e": ["Mo +1.04", "Cu +0.17"], "charge_correction_eV": 0.72, "nearest_atoms": ["Mo -1.13 0.24 -0.10", "Cu 1.14 0.18 1.12", "Se 1.27 -1.16 -1.03", "Se -0.11 1.87 1.81", "Se 1.94 -1.67 2.16", "Se -1.80 -1.54 -1.70", "Se -1.70 -1.46 1.63", "Se 0.10 1.76 -1.65", "Mo 3.40 -0.49 0.28", "Mo -3.51 -0.69 -0.03", "Mo -1.59 2.77 -0.04", "Se 3.33 1.54 1.80", "Mo 1.69 2.63 0.14", "Se -3.12 1.36 -1.62", "Se -3.16 1.38 1.50", "Mo 1.60 -3.34 0.22", "Mo -1.68 -3.40 0.04", "Se 3.27 1.42 -1.43"]}], "lowest_neutral_shapes_of_the_search": [{"method": "r²SCAN+rVV10, roughly, in the small cell", "above_the_lowest_eV": 0.0, "net_spin_μB": 1, "structure": "One Mo lies 0.46 Å along the normal and 1.12 Å sideways from a site of Mo, with 1 Cu at 2.38 Å, 7 Se at 2.47 (×2), 2.70 (×2), 2.75, 2.82 and 3.23 Å and 4 Mo at 2.65 (×2) and 3.62 (×2) Å. From it, that site's other neighbours are 1 Se at 4.51 Å. One Cu lies 1.16 Å along the normal and 0.56 Å sideways from a site of Mo, with 4 Se at 2.18, 2.38 (×2) and 2.60 Å and 3 Mo at 2.38 and 3.03 (×2) Å. The sheet bends by 0.2 Å across the cell."}, {"method": "r²SCAN+rVV10, roughly, in the small cell", "above_the_lowest_eV": 0.02, "net_spin_μB": 1, "structure": "One Mo lies 0.14 Å from the sheet's middle plane, in a hollow, with 1 Cu at 2.45 Å, 6 Se at 2.51 (×3), 2.62 and 2.72 (×2) Å and 2 Mo at 2.51 Å. One Cu lies 0.63 Å along the normal and 1.06 Å sideways from a site of Mo, with 3 Se at 2.27 (×2) and 2.34 Å and 4 Mo at 2.45, 2.53, 2.81 and 3.32 Å. From it, that site's other neighbours are 3 Se at 3.19, 3.21 and 4.02 Å."}, {"method": "r²SCAN+rVV10, roughly, in the small cell", "above_the_lowest_eV": 0.04, "net_spin_μB": 1, "structure": "One Mo lies 0.28 Å along the normal and 1.04 Å sideways from a site of Mo, with 7 Se at 2.48 (×2), 2.70 (×2), 2.72, 2.91 and 3.18 Å, 1 Cu at 2.51 Å and 4 Mo at 2.67 (×2) and 3.59 (×2) Å. From it, that site's other neighbours are 1 Se at 4.23 Å. One Cu lies 1.84 Å along the normal and 0.24 Å sideways from a site of Mo, with 3 Se at 2.19 and 2.29 (×2) Å and 1 Mo at 2.51 Å."}, {"method": "r²SCAN+rVV10, roughly, in the small cell", "above_the_lowest_eV": 0.14, "net_spin_μB": 1, "structure": "One Mo lies 0.20 Å from the sheet's middle plane, in a hollow, with 1 Cu at 2.41 Å, 6 Se at 2.50 (×2), 2.55, 2.57, 2.69 and 2.72 Å and 2 Mo at 2.51 Å. One Cu lies 0.85 Å along the normal and 0.64 Å sideways from a site of Mo, with 4 Se at 2.20, 2.35, 2.44 and 2.54 Å and 3 Mo at 2.41, 2.89 and 2.97 Å. From it, that site's other neighbours are 2 Se at 3.66 and 3.76 Å. The sheet bends by 0.2 Å across the cell."}], "the_same_neutral_atoms_as_another_defect": {"lower_by_eV": {"HSE06": 2.73, "r²SCAN+rVV10": 2.33}, "method": "HSE06", "net_spin_μB": 1, "structure": "One Cu lies 1.37 Å beyond the sheet's outer plane of atoms, in line with a site of Mo along the normal, with 3 Se at 2.38 Å and 1 Mo at 2.98 Å."}, "run_times": ["r²SCAN+rVV10 single point in our DFT code (48 atoms): 16 s on 4 vCPUs (AMD EPYC).", "r²SCAN+rVV10 rough relaxations of the search, up to eight in turn, in our DFT code, 24 runs (49 atoms): 136 to 6,651 s each on 4 vCPUs (AMD EPYC, Intel Xeon).", "relaxations with a learned potential, and not DFT (49 atoms): 11 s on one shared H100.", "relaxations with the learned potential PET-MAD, and not DFT (49 atoms): 175 s on 16 vCPUs (AMD EPYC).", "r²SCAN+rVV10 single point in our DFT code, 7 runs (108 to 109 atoms): 37 to 147 s each on 16 vCPUs (AMD EPYC, Intel Xeon, Intel Xeon 6975P-C).", "r²SCAN+rVV10 relaxation in our DFT code, 15 runs (109 atoms): 91 to 568 s each on 16 vCPUs (AMD EPYC, Intel Xeon).", "HSE06 single point in our DFT code (108 atoms): 18 s on one H200.", "HSE06 relaxation in our DFT code, 11 runs (109 atoms): 15 to 47 s each on one H200.", "HSE06 relaxation in our DFT code, 6 runs (109 atoms): 23 to 48 s each on one H100.", "r²SCAN+rVV10 search for a lower electronic state in our DFT code, 8 runs (109 atoms): 228 to 4,515 s each on 16 vCPUs (AMD EPYC, Intel Xeon).", "HSE06 search for a lower electronic state in our DFT code, 4 runs (109 atoms): 42 to 62 s each on one H200.", "screened hybrid single point in our DFT code (108 atoms): 23 s on one H200.", "screened hybrid single point with a search for a lower electronic state in our DFT code, 3 runs (109 atoms): 98 to 128 s each on one H200.", "rev-vdW-DF2 single point in our DFT code (108 atoms): 30 s on 16 vCPUs (AMD EPYC).", "rev-vdW-DF2 relaxation with a search for a lower electronic state in our DFT code, 5 runs (109 atoms): 171 to 921 s each on 16 vCPUs (AMD EPYC, Intel Xeon).", "r²SCAN+rVV10 spin–orbit single point in our DFT code (108 atoms): 14 s on one H200.", "r²SCAN+rVV10 spin–orbit single point with a search for a lower electronic state in our DFT code, 3 runs (109 atoms): 38 to 42 s each on one H200.", "HSE06 search for a lower electronic state in our DFT code (109 atoms): 1,487 s on 32 vCPUs (Intel Xeon).", "HSE06 search for a lower electronic state in our DFT code, 2 runs (109 atoms): 67 to 197 s each on one H100.", "screened hybrid single point with a search for a lower electronic state in our DFT code, 2 runs (109 atoms): 51 to 157 s each on one H100.", "r²SCAN+rVV10 spin–orbit single point with a search for a lower electronic state in our DFT code, 2 runs (109 atoms): 46 to 54 s each on one H100."]}